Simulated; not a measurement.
{"formula": "K3AcBi2S6", "space_group": "C2/m", "property": "phonon spectrum", "method": {"name": "harmonic phonons by finite displacements in r²SCAN+rVV10", "program": "The DFT code for the forces and phonopy 4.13 for the dynamical matrices, with our own scripts for the force constants, their interpolation and the sums", "known_error": "In our tests of r²SCAN on insulators without moments, the highest optical frequency at Γ, without any longitudinal shift, was typically 1.3% from the measured one (91 crystals) and the entropy at 298 K 1.2% (62), with nine in ten within about 6 and 4%, but one soft polar mode was 30% too low. Those tests had phonopy's usual interpolation, and not this one, which hasn't been tested against measurement. It's least sure for the softest sound waves, which it can make too stiff or too soft, and so for the displacements, above all in layers, chains or molecules."}, "notes": ["The force constants are from frozen waves at 6 distinct wavevectors, on a superlattice that is at least 14 Å across.", "The LO–TO splitting is from Born charges and ε∞ found by perturbation theory with r²SCAN.", "The optical frequencies at Γ are without the shift of the longitudinal modes.", "The sums over the modes are given whether or not the crystal survives to each temperature, and leave out anharmonicity and thermal expansion.", "An instability between the calculated wavevectors could be missed, as could a weak one to a uniform strain.", "The Debye temperature is that of a Debye spectrum with the same mean frequency, and can lie far from the usual one, which rests on the sound waves.", "Wavevectors q are in the reciprocal axes of the conventional cell. After ≡ comes the shortest equivalent one.", "The vibrations are calculated without spin–orbit coupling, which can shift them with such heavy atoms.", "The remaining notes are on the crystal's structure and ground state.", "Without spin–orbit coupling, the gap in r²SCAN+rVV10 of a compound of Pb, Bi or Po can be far wider than the real one, as it is in PbTe and Bi₂Te₃.", "With spin–orbit coupling a gap in r²SCAN+rVV10 is usually too narrow, so it needn't be nearer the real one than the gap without."], "structure": {"cell": {"a": 7.283, "b": 12.619, "c": 7.725, "beta": 108.37}, "sites": [["K", "2a", 0, 0, 0], ["K", "4g", 0, 0.3337, 0], ["Bi", "4h", 0, 0.1668, 0.5], ["Ac", "2d", 0, 0.5, 0.5], ["S", "4i", 0.2262, 0, 0.7158], ["S", "8j", 0.2447, 0.3269, 0.7152]], "relaxed_in": "r²SCAN+rVV10", "starting_structure": "a calculated one from the Alexandria database"}, "values": {"has_imaginary_modes": false, "highest_frequency_cm-1": 274, "optical_frequencies_at_gamma_cm-1": [37, 61, 79, 80, 87, 89, 89, 89, 108, 121, 122, 122, 128, 130, 131, 135, 136, 143, 174, 176, 176, 196, 196, 202, 202, 221, 222, 222, 222, 227, 231, 237, 257], "highest_longitudinal_frequency_at_gamma_cm-1": 274, "frequencies_at_zone_boundary_cm-1": {"q = (0, 0, 1/2)": [33, 34, 37, 57, 62, 86, 87, 88, 88, 92, 93, 109, 117, 121, 121, 122, 127, 129, 130, 132, 145, 175, 177, 177, 195, 196, 202, 203, 220, 221, 223, 224, 231, 241, 263, 268], "q = (1, 0, 0) ≡ (0, 1, 0)": [34, 46, 49, 52, 54, 60, 80, 82, 84, 91, 93, 103, 113, 116, 122, 126, 134, 135, 143, 153, 155, 158, 172, 188, 198, 200, 202, 204, 215, 225, 228, 228, 229, 244, 253, 268], "q = (1/2, 1/2, 0)": [35, 48, 50, 55, 55, 58, 81, 81, 93, 98, 102, 104, 106, 122, 124, 130, 134, 136, 138, 142, 151, 158, 169, 187, 200, 201, 204, 204, 216, 222, 227, 228, 233, 243, 251, 267], "q = (1/2, 1/2, 1/2)": [35, 49, 52, 52, 54, 57, 75, 78, 81, 86, 98, 101, 104, 123, 126, 134, 135, 138, 143, 151, 153, 158, 175, 181, 196, 200, 202, 205, 216, 223, 225, 231, 236, 242, 245, 265], "q = (1, 0, 1/2) ≡ (0, 1, 1/2)": [36, 49, 52, 54, 56, 59, 73, 76, 95, 95, 101, 102, 103, 126, 128, 133, 134, 138, 139, 145, 149, 160, 171, 175, 200, 202, 203, 203, 218, 220, 227, 232, 238, 240, 241, 264]}, "dispersion_cm-1": {"(ζ, 0, 0)": {"ζ = 0": [0, 0, 0, 37, 61, 80, 87, 88, 89, 89, 92, 108, 121, 122, 122, 130, 131, 131, 136, 143, 174, 176, 176, 196, 196, 201, 202, 202, 221, 222, 223, 227, 231, 237, 257, 274], "ζ = 1/2*": [38, 51, 54, 56, 57, 57, 79, 84, 94, 95, 101, 104, 112, 116, 124, 128, 135, 138, 140, 146, 150, 161, 169, 190, 196, 197, 200, 204, 220, 221, 228, 228, 230, 241, 250, 269], "ζ = 1": [34, 46, 49, 52, 54, 60, 80, 82, 84, 91, 93, 103, 113, 116, 122, 126, 134, 135, 143, 153, 155, 158, 172, 188, 198, 200, 202, 204, 215, 225, 228, 228, 229, 244, 253, 268]}, "(0, ζ, 0)": {"ζ = 0": [0, 0, 0, 37, 61, 79, 87, 87, 89, 89, 93, 108, 121, 122, 125, 128, 130, 131, 135, 143, 174, 176, 176, 196, 196, 202, 202, 205, 222, 222, 223, 227, 231, 237, 257, 274], "ζ = 1/2*": [25, 32, 45, 53, 58, 67, 70, 86, 88, 89, 100, 103, 107, 118, 125, 135, 136, 136, 142, 146, 165, 166, 174, 191, 193, 199, 200, 206, 219, 221, 223, 229, 236, 239, 254, 272], "ζ = 1": [34, 46, 49, 52, 54, 60, 80, 82, 84, 91, 93, 103, 113, 116, 122, 126, 134, 135, 143, 153, 155, 158, 172, 188, 198, 200, 202, 204, 215, 225, 228, 228, 229, 244, 253, 268]}, "(0, 0, ζ)": {"ζ = 0": [0, 0, 0, 37, 62, 79, 80, 87, 89, 89, 89, 108, 121, 122, 122, 128, 130, 131, 135, 136, 164, 176, 176, 177, 196, 196, 202, 202, 221, 222, 222, 223, 231, 237, 257, 273], "ζ = 1/4*": [25, 25, 37, 38, 62, 83, 83, 87, 89, 89, 90, 108, 120, 121, 124, 127, 129, 131, 133, 133, 155, 175, 176, 179, 196, 196, 201, 202, 220, 221, 222, 224, 231, 239, 259, 271], "ζ = 1/2": [33, 34, 37, 57, 62, 86, 87, 88, 88, 92, 93, 109, 117, 121, 121, 122, 127, 129, 130, 132, 145, 175, 177, 177, 195, 196, 202, 203, 220, 221, 223, 224, 231, 241, 263, 268]}}, "density_of_states": {"bin_width_cm-1": 20, "percent_of_modes": [0, 3, 11, 5, 10, 7, 14, 8, 6, 8, 7, 12, 5, 3]}, "mean_frequency_cm-1": 146, "mean_frequency_by_element_cm-1": {"K": 122, "Bi": 74, "Ac": 84, "S": 191}, "debye_temperature_of_the_mean_frequency_K": 279, "widest_gap_cm-1": 0, "zero_point_energy_meV_per_atom": 27.1, "vibrational_free_energy_meV_per_atom": {"50 K": 26, "100 K": 21, "200 K": -2, "298 K": -35, "600 K": -183, "1000 K": -438}, "vibrational_entropy_J_per_K_mol_atoms": {"50 K": 5.3, "100 K": 14.4, "200 K": 28.4, "298 K": 37.6, "600 K": 54.6, "1000 K": 67.3}, "isochoric_heat_capacity_J_per_K_mol_atoms": {"50 K": 9.0, "100 K": 17.2, "200 K": 22.5, "298 K": 23.8, "600 K": 24.6, "1000 K": 24.8}, "isochoric_specific_heat_at_298_K_J_per_g_K": 0.299, "mean_on_site_force_constant_N_per_m": {"K": 37, "Bi": 91, "Ac": 128, "S": 74}, "rms_displacement_along_one_axis_at_298_K_Å": {"K": 0.13, "Bi": 0.11, "Ac": 0.097, "S": 0.107}, "rms_displacement_along_one_axis_at_0_K_Å": {"K": 0.062, "Bi": 0.037, "Ac": 0.034, "S": 0.056}, "rms_displacement_by_axis_at_298_K_Å": {"K": {"a": 0.134, "b": 0.134, "c": 0.121}, "Bi": {"a": 0.107, "b": 0.107, "c": 0.115}, "Ac": {"a": 0.092, "b": 0.093, "c": 0.103}, "S": {"a": 0.108, "b": 0.108, "c": 0.105}}}, "ground_state": {"method": "r²SCAN+rVV10", "program": "dft", "energy_above_hull_meV_per_atom": 0, "magnetic_order": "none"}, "notes_on_the_results": {"notes": ["For the interpolation, each force constant, apart from the dipoles' part, which is summed by Ewald's method, is shared among its pair's periodic images, with weights that fall as the seventh power of their distance, and the shares are then adjusted to meet Born and Huang's conditions of rotational invariance and zero stress. That leaves the modes at the superlattice's own wavevectors as they were calculated.", "The zone's boundary is listed only where a wave doubles the cell. The softest mode there has 62% of its kinetic energy on Bi, 27% on Ac and 10% on S, and moves the atoms mostly along b. Bi moves furthest.", "The spectrum has no gap wider than 6 cm⁻¹.", "The dispersion's lines are in the reciprocal axes of the conventional cell, and run from Γ up to the wave that doubles the primitive cell. A point with * is interpolated, which is least sure for the lowest branches, and can make a real mode imaginary, or an imaginary one real. At ζ = 0 the longitudinal modes have their shift for that direction."]}, "run_times": {"this_property": ["r²SCAN+rVV10 single point (12 atoms, 4×4×4 k-mesh): 2.3 min on 4 vCPUs (Intel Xeon).", "r²SCAN+rVV10 single point, 99 runs: from 59 s (12 atoms, 4×4×4 k-mesh) to 6.3 min (24 atoms, 32 k-points) on 16 vCPUs, summing to 4.1 h.", "r²SCAN DFPT permittivity and Born charges with their ground state (12 atoms, 45 k-points, 96-point k-mesh for the field's response in a reduced basis, 960-point k-mesh for the sum of the electric susceptibility): 5.0 min on 16 vCPUs (Intel Xeon).", "phonopy, phonon spectrum and thermal properties from given force constants (12 atoms): 9 s on 4 vCPUs (Intel Xeon).", "phonopy, phonon spectrum and thermal properties from given force constants (12 atoms): 37 s on 1 vCPU (Intel Xeon).", "phonopy, phonon density of states from given force constants (12 atoms): 14 s on 1 vCPU (Intel Xeon).", "phonopy, phonon dispersion from given force constants (12 atoms): 1 s on 1 vCPU (Intel Xeon).", "Together these used 67 vCPU-hours."]}}